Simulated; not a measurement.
{"formula": "SnGeVO6", "space_group": "P4_2nm", "property": "dielectric response", "method": {"name": "r²SCAN+U (U = 1 eV on V) finite displacements for the vibrations and the Born charges, by forces and Berry phases, and HSE06 perturbation theory for the electronic permittivity, at 0 K, in its magnetic order", "program": "dft", "known_error": "In our tests of this method on magnetic insulators in which HSE06 gave a value, most of them with a U, the electronic permittivity was typically 5% from the measured one (12 crystals, whose mean errors reached 10%), and the static one typically 7% (15, many measured at room temperature, whose mean errors reached 21%)."}, "notes": ["Perturbation theory here doesn't take r²SCAN with spin, so the electronic permittivity is HSE06's, on the same structure.", "The indices and the reflectance, at normal incidence, hold well below the gap and above the vibrations, and the polarisability is by Clausius and Mossotti's relation. A single permittivity is a mean over directions, and the single index and the reflectance follow from the mean electronic permittivity. The principal indices are listed lowest first, and the birefringence is their spread.", "Tensors have x along a and y in the plane of a and b, and a Born tensor is that of the atom at its site's listed position, with a row for each direction of the field. An element's sites are numbered in the structure's order.", "The listed frequencies are harmonic, at Γ and transverse, with each degenerate set given once. Stability away from Γ wasn't calculated.", "The static permittivity is for a cell that keeps its shape, so it leaves out any part from a piezoelectric strain.", "The values leave out spin–orbit coupling.", "The remaining notes are on the crystal's structure and ground state.", "r²SCAN+U can choose the wrong magnetic order, or give one to a crystal that really has none.", "A U can give moments to a compound with one d electron that really has none, as it does the metal SrVO₃, and VO₂, whose ions really pair."], "values": {"static_permittivity": 27.8, "electronic_permittivity": 4.92, "ionic_permittivity": 22.9, "refractive_index": 2.22, "principal_refractive_indices": [2.181, 2.181, 2.292], "birefringence": 0.111, "reflectance_below_the_gap": 0.143, "electronic_polarisability_Å3_per_formula_unit": 12.6, "static_permittivity_tensor": [[33.2, 0, 0], [0, 33.2, 0], [0, 0, 16.9]], "electronic_permittivity_tensor": [[4.76, 0, 0], [0, 4.76, 0], [0, 0, 5.25]], "born_charges_e": [{"site": "Sn", "mean": 4.54, "tensor": [[4.45, -0.33, 0], [-0.33, 4.45, 0], [0, 0, 4.73]]}, {"site": "Ge", "mean": 4.68, "tensor": [[4.62, -0.43, 0], [-0.43, 4.62, 0], [0, 0, 4.82]]}, {"site": "V", "mean": 5.63, "tensor": [[5.52, -1.37, 0], [-1.37, 5.52, 0], [0, 0, 5.85]]}, {"site": "O1", "mean": -2.38, "tensor": [[-2.13, -0.67, 0.4], [-0.67, -2.13, 0.4], [0.52, 0.52, -2.89]]}, {"site": "O2", "mean": -2.67, "tensor": [[-2.96, -1.61, 0.1], [-1.61, -2.96, 0.1], [0.06, 0.06, -2.09]]}, {"site": "O3", "mean": -2.38, "tensor": [[-2.21, -0.79, -0.45], [-0.79, -2.21, -0.45], [-0.53, -0.53, -2.72]]}], "infrared_active_frequencies_cm-1": [122, 147, 222, 244, 301, 306, 313, 323, 364, 375, 417, 466, 491, 508, 551, 557, 601, 615, 615, 641, 749, 785], "permittivity_that_each_adds": [0.61, 3.22, 8.06, 4.12, 0.03, 0.01, 0.46, 0.97, 0.07, 0.09, 3.72, 0.34, 0.05, 0.25, 0.0, 0.02, 0.01, 0.0, 0.07, 0.75, 0.0, 0.0], "other_optical_frequencies_cm-1": [150, 166, 234, 271, 272, 331, 367, 420, 448, 544, 603, 673, 684, 715, 815], "highest_polar_longitudinal_frequency_cm-1": 811}, "structure": {"cell": {"a": 4.534, "c": 9.077}, "sites": [["Sn", "2a", 0, 0, 0], ["Ge", "2a", 0, 0, 0.3342], ["V", "2a", 0, 0, 0.6663], ["O", "4c", 0.1835, 0.1835, 0.4981], ["O", "4c", 0.2012, 0.2012, 0.178], ["O", "4c", 0.2051, 0.2051, 0.8273]], "relaxed_in": "r²SCAN+U (U = 1 eV on V)", "starting_structure": "a calculated one from the Alexandria database"}, "ground_state": {"method": "r²SCAN+U", "program": "dft", "energy_above_hull_meV_per_atom": 24, "magnetic_order": "antiferromagnetic"}, "notes_on_the_results": {"notes": ["Of the 22.9 that the ions add to the mean permittivity, 8.06 comes from the vibration at 222 cm⁻¹ (kinetic energy 65% O and 30% Sn), 4.12 from that at 244 cm⁻¹ (28% Ge, 27% O, 24% Sn and 20% V) and 3.72 from that at 417 cm⁻¹ (65% O and 27% V). The lowest vibration that adds 0.1 or more is at 122 cm⁻¹ (79% Sn), and adds 0.61. The polar vibrations' mean frequency, weighted by what each adds and taken over inverse squares, is 222 cm⁻¹.", "The lowest optical vibration's kinetic energy is 79% Sn, and the highest one's 100% O.", "For comparison, the crystal was relaxed again and calculated wholly in PBEsol, with a U of 2.4 eV on V. Its volume there is 0.5% larger. Its gap on the k-mesh is then 1.64 eV. That gives a mean electronic permittivity of 5.98 and a static one of 27.9, with the lowest vibration at 117 cm⁻¹. That relaxation, and any run in PBEsol with phonons or Berry phases, count in this record's times, but not in its values."]}, "run_times": {"this_property": ["r²SCAN+U finite-difference Γ-point phonons with their ground state (18 atoms, 72 k-points, spin-polarised): 5.7 min on 16 vCPUs (AMD EPYC).", "r²SCAN+U single point with Berry-phase polarisation, 22 runs (18 atoms, 196 k-points, spin-polarised): 11 to 40 s each on 16 vCPUs, summing to 9.7 min.", "HSE06 single point (18 atoms, 32 k-points, spin-polarised): 2.0 min on 16 vCPUs (AMD EPYC).", "HSE06 DFPT permittivity and Born charges with their ground state (18 atoms, 32 k-points, further k-points of its own for the field's response, spin-polarised): 4.0 min on 32 vCPUs (AMD EPYC).", "PBEsol+U single point, 5 runs (18 atoms, spin-polarised): from 12 s (32 k-points, light settings) to 32 s (192 k-points) on 4 vCPUs (AMD EPYC), summing to 96 s.", "PBEsol+U search for the lowest filling of the orbitals, 2 runs (18 atoms, 16 k-points, spin-polarised, light settings): 8 to 16 s each on 4 vCPUs (AMD EPYC).", "PBEsol+U relaxation (18 atoms, 75 k-points, spin-polarised, 6 steps): 16 s on 16 vCPUs (AMD EPYC).", "PBEsol+U single point with band energies, 3 runs (18 atoms, 192 k-points, spin-polarised): from 18 s (bands at 40 k-points) to 22 s (bands at 88 k-points) on 16 vCPUs (AMD EPYC), summing to 61 s.", "PBEsol+U DFPT Γ-point phonons, permittivity and Born charges with their ground state (18 atoms, 72 k-points, further k-points of its own for the field's response, spin-polarised): 2.2 min on 16 vCPUs (AMD EPYC).", "Together these used 7.8 vCPU-hours."]}}